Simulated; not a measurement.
{"formula": "Cs4LaPm3Se8", "space_group": "R-3m", "property": "relaxed structure and formation energy", "method": {"name": "r²SCAN+rVV10", "program": "our DFT code"}, "notes": ["A learned potential took the relaxation's first steps, and DFT finished it. No distortion of lower symmetry was looked for, except any that an order of spins or orbitals brings, so the crystal may be unstable against one.", "The hull is built from a list of measured and predicted phases of these elements, in the same method. Most of those were relaxed by a learned potential and then loosely by DFT, which in a few left the potential's cell as it was.", "The density takes Pm's mass number as 145.", "A label such as Cs1 counts that element's sites, in the structure's order.", "The formation energy is relative to bcc Cs, double hcp La, double hcp Pm and trigonal Se.", "Our list of phases has no other structure of this formula, so none was compared.", "Pm is calculated as trivalent, with its 4f electrons held in the core, so their moment and levels are left out. Its PAW file is pslibrary's, regenerated with an added f projector that was set by agreement with VASP.", "Holding 4f in the core leaves false steps in formation energy from one lanthanide to the next. The energy above the hull mostly cancels these steps. A frozen 4f shell overstates the lanthanides' contraction. In our r²SCAN tests against measured cells, insulators' volumes were typically 2% too large with Pr or Nd and 1 to 2% too small with Dy to Tm, against 0.5% too large with Y, La or Lu.", "Promethium has no stable isotope, so this crystal is radioactive.", "The gap in r²SCAN+rVV10 is usually too narrow, but the 4f levels that are left out, above all Pr's and Tb's, can really lie inside a wide gap, and make the real one narrower still."], "caution": "Some of these results are doubtful; see the notes after them.", "values": {"formation_energy_eV_per_atom": -2.049, "energy_above_hull_meV_per_atom": 2, "band_gap_eV": 2.17, "density_g_per_cm3": 5.27, "volume_Å3_per_atom": 34.18, "magnetic_order_without_4f_moments": "none", "dimensions_of_bonding": 3, "is_polar": false, "nearest_neighbours_Å": {"Pm–Se": 2.96, "La–Se": 3.01, "Cs–Se": 3.56}, "neighbours": {"Cs1": "6 Se at 3.56 Å", "Cs2": "6 Se (2 at 3.60 and 4 at 3.61 Å)", "La": "6 Se at 3.01 Å [LaSe₆ octahedron, angles 86 to 94°]", "Pm": "6 Se (4 at 2.96 and 2 at 2.97 Å) [PmSe₆ octahedron, angles 86 to 94°]", "Se1": "3 Pm at 2.97 Å and 3 Cs at 3.60 Å", "Se2": "2 Pm at 2.96 Å, 1 La at 3.01 Å and 3 Cs (1 at 3.56 and 2 at 3.61 Å)"}, "lowest_mixture_of_other_formulas": [{"formula": "CsPmSe2", "space_group": "R-3m", "share_of_atoms": 0.75, "formation_energy_eV_per_atom": -2.035, "structure_is_from": "Alexandria"}, {"formula": "CsLaSe2", "space_group": "R-3m", "share_of_atoms": 0.25, "formation_energy_eV_per_atom": -2.095, "structure_is_by_analogy": true}], "energy_above_that_mixture_meV_per_atom": 2}, "structure": {"cell": {"a": 8.705, "c": 24.998}, "sites": [["Cs", "3a", 0, 0, 0], ["Cs", "9e", 0.5, 0, 0], ["La", "3b", 0, 0, 0.5], ["Pm", "9d", 0.5, 0, 0.5], ["Se", "6c", 0, 0, 0.2302], ["Se", "18h", 0.164, 0.836, 0.1027]], "relaxed_in": "r²SCAN+rVV10", "before_relaxation": {"source": "a calculated one from the Alexandria database", "space_group": "R-3m", "cell": {"a": 8.81, "c": 25.199}, "sites": [["Cs", "3a", 0, 0, 0], ["Cs", "9e", 0.5, 0, 0], ["La", "3b", 0, 0, 0.5], ["Pm", "9d", 0.5, 0, 0.5], ["Se", "6c", 0, 0, 0.2297], ["Se", "18h", 0.1642, 0.8358, 0.1033]]}}, "notes_on_the_results": {"notes": ["Through its 6 Se, La shares edges with 6 Pm. Through its 6 Se, Pm shares edges with 2 La and 4 Pm. That count leaves out Cs.", "No moments survive from a start with parallel spins.", "Whether the band gap is direct is left open, since the calculated cell is nearly 4 copies of a smaller one, whose bands it folds together."], "on_the_method": {"known_error": "On compounds with a large volume per atom in our tests, it missed measured formation enthalpies by 0.06 eV per atom and volumes by 1.7% on average. Its competing phases and elements may have used any of our builds. Put on one zero, their energies agreed within 0.13 meV per atom in nine of ten, but about one magnetic run in fifty ended in another state."}}, "run_times": {"relaxation_and_ground_state": ["The learned potential PET-OMat, first guess at the structure, which DFT may not use (16 atoms): 10 s on 4 vCPUs (Intel Xeon).", "Our DFT code, r²SCAN+rVV10 single point (16 atoms, 25 k-points, spin-polarised): 13 s on 4 vCPUs (AMD EPYC).", "Our DFT code, r²SCAN+rVV10 single point (16 atoms, 108 k-points): 11 s on 16 vCPUs (Intel Xeon).", "Our DFT code, r²SCAN+rVV10 relaxation (16 atoms, 25 k-points, 5 steps): 9 s on 16 vCPUs (Intel Xeon).", "Our DFT code, r²SCAN+rVV10 single point with band energies (16 atoms, 25 k-points, bands at 28 k-points): 15 s on 16 vCPUs (Intel Xeon).", "Our DFT code, r²SCAN+rVV10 single point with band energies (16 atoms, 25 k-points, bands at 3 k-points): 7 s on 4 vCPUs (AMD EPYC).", "Together these used 11 vCPU-minutes."]}}